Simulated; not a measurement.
{"formula": "InAlP2", "space_group": "I-42d", "property": "the gap and the moments in a hybrid functional", "method": {"name": "a hybrid functional, starting from the crystal as relaxed in r²SCAN", "program": "dft", "settings": {"hybrid": "B3LYP"}, "run_in": "B3LYP", "as_run": ["The DFT code calculated the crystal as relaxed in r²SCAN, with no atom moved, in B3LYP, which has 20% exact exchange at every range, with parameters fitted to molecules."], "in_general": "Bands and any moments are made self-consistent in the hybrid from the ground state's magnetic order, with atoms held and without spin–orbit coupling. The less a crystal screens, the more exact exchange it needs. In our tests against 125 nonmagnetic solids' measured gaps, HSE06 was mostly nearer where PBE0 gave under 5 eV, which averaged 0.5 too wide. PBE0 was nearer above. Beyond 6.5 eV both fell short. The DFT code gives the levels and the moments, and our own scripts find the band edges among them.", "caveats": ["The real crystal is zinc blende with In and Al at random. This is an ordered model of it, of the chalcopyrite type."]}, "notes": ["The DFT code calculated the crystal as relaxed in r²SCAN, with no atom moved, in B3LYP, which has 20% exact exchange at every range, with parameters fitted to molecules."], "structure": {"cell": {"a": 5.691, "c": 11.327}, "sites": [["In", "4a", 0, 0, 0], ["Al", "4b", 0, 0, 0.5], ["P", "8d", 0.2773, 0.25, 0.125]], "relaxed_in": "r²SCAN", "starting_structure": "a calculated one from the Alexandria database"}, "values": {"band_gap_by_B3LYP_in_eV": 2.95}, "notes_on_the_results": {"notes": ["Band gap (B3LYP): 2.95 eV, direct, at Γ. r²SCAN's own gap is 2.00 eV, and direct."]}, "run_times": {"this_calculation": ["B3LYP single point with band energies (8 atoms, 75 k-points, bands at 3 k-points): 29 s on 16 vCPUs (Intel Xeon)."]}}